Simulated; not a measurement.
{"material": "amorphous As₇S₆₉Se₂₄", "nominal_atomic_percent": {"As": 7.0, "S": 69.0, "Se": 24.0}, "how_its_cells_were_made": "A learned potential (a NEP) cooled 6 melts of about 100 atoms (starting temperature 1200 K) at 0.7 K/ps, under 0.3 GPa, and another, PET-MAD, annealed them. VASP, in r²SCAN+rVV10 without spin, then relaxed each glass's atoms and volume at 0 K. The melts were cooled under a load, which was chosen to bring six trial glasses near their measured densities. So fast a quench leaves more disorder than a real glass has, and the composition may really crystallise or unmix.", "cell": "Number 4 of 6. One cell's values scatter about the glass's.", "atoms_in_the_cell": {"As": 8, "S": 70, "Se": 24}, "structure": {"method": "A learned potential's quench, last relaxed in r²SCAN+rVV10 by our DFT code.", "cubic_cell_side_angstrom": 14.332, "positions_angstrom": {"As": [[4.79, 0.16, 5.52], [2.14, 6.53, 14.22], [10.84, 0.09, 2.83], [8.05, 12.22, 2.51], [12.68, 12.78, 13.06], [5.65, 11.32, 14.23], [12.18, 0.13, 8.2], [1.69, 8.29, 2.96]], "S": [[9.68, 3.44, 13.59], [3.12, 9.43, 1.59], [11.28, 12.94, 11.26], [1.48, 7.17, 7.24], [14.31, 10.4, 8.22], [12.87, 4.1, 1.87], [7.52, 12.47, 4.73], [13.08, 2.13, 8.88], [11.45, 10.57, 1.04], [1.37, 4.77, 11.36], [3.59, 4.37, 8.23], [10.85, 9.06, 12.45], [10.71, 2.11, 3.87], [0.43, 6.32, 10.51], [12.12, 6.16, 13.25], [2.86, 13.59, 2.93], [6.61, 0.2, 6.98], [4.16, 5.73, 13.55], [12.79, 13.0, 9.82], [12.84, 9.0, 12.46], [13.88, 1.65, 12.11], [6.32, 7.21, 5.61], [5.89, 12.52, 1.82], [5.7, 10.33, 6.83], [4.61, 11.54, 8.24], [14.28, 14.06, 7.32], [10.31, 6.99, 13.0], [9.4, 3.63, 9.69], [5.98, 5.91, 4.05], [7.82, 8.42, 10.68], [8.03, 9.15, 1.5], [10.97, 12.37, 0.16], [5.98, 12.94, 12.62], [12.78, 6.0, 2.67], [8.85, 3.4, 1.07], [14.07, 13.86, 4.05], [11.56, 6.85, 9.74], [0.95, 11.08, 11.36], [12.39, 10.87, 2.84], [1.76, 4.47, 5.44], [14.28, 12.74, 5.77], [10.84, 6.64, 2.37], [12.84, 2.76, 6.94], [3.69, 8.48, 11.58], [5.07, 7.8, 8.64], [9.7, 5.67, 3.76], [11.64, 8.06, 8.06], [1.89, 10.08, 0.09], [5.41, 6.99, 2.42], [8.65, 0.06, 2.21], [4.63, 2.4, 5.03], [3.18, 8.36, 4.67], [2.6, 12.31, 11.43], [3.74, 7.14, 10.03], [4.12, 3.28, 9.84], [2.99, 12.2, 7.22], [1.58, 1.31, 12.16], [3.15, 14.27, 7.06], [6.03, 2.53, 9.6], [0.95, 11.79, 0.74], [1.83, 8.88, 6.14], [1.49, 0.57, 3.72], [9.42, 3.18, 7.71], [0.38, 5.87, 6.08], [9.74, 6.82, 5.47], [1.12, 9.75, 9.8], [10.84, 13.32, 4.84], [13.05, 5.49, 9.55], [6.3, 2.19, 3.85], [8.89, 9.92, 9.76]], "Se": [[8.01, 12.81, 11.77], [5.93, 0.38, 9.05], [5.66, 11.19, 4.86], [8.93, 1.55, 12.5], [5.71, 2.0, 1.7], [7.28, 7.1, 1.19], [10.41, 1.91, 10.77], [2.42, 13.45, 0.76], [13.19, 7.8, 0.03], [12.81, 2.73, 3.6], [12.91, 0.73, 13.88], [12.18, 10.1, 8.74], [2.04, 6.0, 2.22], [7.71, 11.78, 9.64], [11.19, 4.25, 6.93], [10.73, 11.18, 4.29], [7.08, 7.01, 9.15], [0.9, 4.57, 13.55], [7.84, 10.3, 13.95], [5.13, 7.67, 13.08], [2.05, 3.08, 7.11], [8.16, 8.33, 5.17], [6.66, 3.93, 0.83], [2.16, 14.28, 10.51]]}}, "density": {"method": "The volume that VASP's r²SCAN+rVV10 gave after the learned potential's quench.", "known_error": "It was about 4% under the measured density in 32 chalcogenide glasses and films.", "g_per_cm3": 2.67}, "thermal_conductivity": {"method": "Calculated by the harmonic theory of Allen and Feldman, in r²SCAN+rVV10 without spin, by our plane-wave PAW DFT code. That relaxed the cell's atoms again at its volume, to 0.003 eV/Å, and found its force constants by perturbation theory, at 300 eV and Γ. They were interpolated to 4×4×4 wavevectors, with the long-ranged forces of the Born charges. A mode's diffusivity sums its couplings to the others by the heat flux, and we gave that sum's delta function a Gaussian's standard deviation of 0.53 meV, which is four spacings of the lower half of the modes. The modes have Bose–Einstein statistics, and the structure is frozen at every temperature. Anharmonicity, the long free paths of sound waves, any electrons' heat and a film's interfaces are left out.", "known_error": "It usually reads low, and it failed its check on changes. For about 35 chalcogenide glasses and films at room temperature, it gave a median of about 0.75 of the measured value, and 0.6 to 1.15 for eight in ten. Most bulk selenides read about 0.7, as did Ge₂Sb₂Te₅, the best-measured film, while one laboratory's films and two Te-rich glasses mostly read high. It followed the changes among bulk Ge–Ga–Se glasses, but among like tellurides it did worse than assuming none. Other temperatures are unchecked, and many such glasses soften or crystallise below 600 K.", "at_300_k_w_per_m_k": 0.126, "along_x_y_and_z_at_300_k_w_per_m_k": [0.115, 0.127, 0.136], "by_temperature_w_per_m_k": {"100 K": 0.114, "150 K": 0.121, "200 K": 0.124, "250 K": 0.125, "300 K": 0.126, "400 K": 0.127, "500 K": 0.127, "600 K": 0.128}}, "dielectric_response": {"method": "Perturbation theory in r²SCAN+rVV10 by our DFT code, on one shifted k-point, with the ions' part from the harmonic modes at Γ. One soft mode can dominate that part in a cell.", "known_error": "These weren't checked against measurements, and defect levels in a quenched cell's gap can inflate them. In 99 chalcogenide cells the electronic constant was a median 6% above that of a method in VASP, and the static one 9%.", "electronic_dielectric_constant": 5.05, "static_dielectric_constant": 5.63, "mean_born_charges_e": {"As": 1.57, "S": -0.2, "Se": 0.07}}, "run_times": ["r²SCAN+rVV10 relaxation, perturbation theory with a field and Allen–Feldman sums in our DFT code (102 atoms): 720 s on 16 vCPUs (AMD EPYC)."]}